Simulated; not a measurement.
{"formula": "Mn2P2O7", "space_group": "C2/m", "property": "electronic permittivity and Born charges", "method": {"name": "HSE06 perturbation theory, with the ions held, on the structure from r²SCAN+U (U = 1.7 eV on Mn), in its magnetic order", "program": "dft", "known_error": "In our tests of HSE06 on 15 magnetic insulators, beside four in which it gave no value or didn't finish, the electronic permittivity was typically 6% from the measured one, and no crystal's mean error was much over 10%, except in two compounds of Eu, whose values were 20 and 51% too high."}, "notes": ["The indices and the reflectance, at normal incidence, hold well below the gap and above the vibrations, and the polarisability is by Clausius and Mossotti's relation. A single permittivity is a mean over directions, and the single index and the reflectance follow from the mean electronic permittivity. The principal indices are listed lowest first, and the birefringence is their spread.", "Tensors have x along a and y in the plane of a and b, and a Born tensor is that of the atom at its site's listed position, with a row for each direction of the field. An element's sites are numbered in the structure's order.", "The structure's stability wasn't tested in HSE06.", "The remaining notes are on the crystal's structure and ground state.", "In our tests on oxides of divalent Mn or Ni, the gap in r²SCAN with a U was mostly too narrow, by up to 1.8 eV.", "r²SCAN+U can choose the wrong magnetic order, or give one to a crystal that really has none."], "structure": {"cell": {"a": 6.646, "b": 8.599, "c": 4.55, "beta": 102.64}, "sites": [["Mn", "4g", 0, 0.3086, 0], ["P", "4i", 0.2167, 0, 0.4089], ["O", "2c", 0, 0, 0.5], ["O", "4i", 0.3733, 0, 0.7078], ["O", "8j", 0.226, 0.1472, 0.2257]], "relaxed_in": "r²SCAN+U (U = 1.7 eV on Mn)", "starting_structure": "a calculated one from the Materials Project"}, "values": {"electronic_permittivity": 2.9, "refractive_index": 1.7, "principal_refractive_indices": [1.689, 1.703, 1.715], "birefringence": 0.026, "reflectance_below_the_gap": 0.068, "electronic_polarisability_Å3_per_formula_unit": 11.7, "electronic_permittivity_tensor": [[2.93, 0, 0.03], [0, 2.9, 0], [0.03, 0, 2.86]], "born_charges_e": [{"site": "Mn", "mean": 2.49, "tensor": [[2.54, 0, 0.12], [0, 2.58, 0], [0.14, 0, 2.34]]}, {"site": "P", "mean": 3.92, "tensor": [[4.23, 0, -0.1], [0, 3.62, 0], [-0.16, 0, 3.92]]}, {"site": "O1", "mean": -2.08, "tensor": [[-4.04, 0, 0.86], [0, -0.96, 0], [0.82, 0, -1.25]]}, {"site": "O2", "mean": -1.82, "tensor": [[-1.61, 0, -0.69], [0, -1.51, 0], [-0.58, 0, -2.34]]}, {"site": "O3", "mean": -1.77, "tensor": [[-1.57, -0.07, 0.12], [0.03, -2.11, 0.69], [0.09, 0.72, -1.64]]}]}, "measured": ["Measured: refractive index 1.695 (at 589 nm)."], "ground_state": {"method": "r²SCAN+U", "program": "dft", "energy_above_hull_meV_per_atom": 0, "magnetic_order": "antiferromagnetic"}, "run_times": {"this_property": ["HSE06 single point (22 atoms, 12 k-points, spin-polarised): 64 s on 16 vCPUs (AMD EPYC).", "HSE06 DFPT permittivity and Born charges with their ground state (22 atoms, 12 k-points, spin-polarised): 5.0 min on 16 vCPUs (AMD EPYC).", "Together these used 97 vCPU-minutes."]}}